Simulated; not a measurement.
{"material": "amorphous Al₃O₃N", "defect": "F in place of N", "method": "These results are calculated by density functional theory, in the hybrid HSE06 unless a key names another functional. The film is modelled by 6 periodic cells, with no surface, which were chosen from 12 for a low energy and a wide gap. First the learned potential PET-MAD-S 1.6 quenched them from the melt at about 60 K/ps, with springs to keep hot anions from pairing. r²SCAN then aged each by keeping whichever of over 100 local disturbances lowered it, and r²SCAN+rVV10 relaxed it to zero stress. Plain r²SCAN then relaxed its atoms once more. Each site is a random N atom of a cell. The film only relaxes about the defect, and isn't melted or annealed with it, so an impurity that was there during growth may be bonded otherwise. Our plane-wave PAW DFT code relaxed each charge at fixed volume and spin, first in r²SCAN (500 eV) from distorted starts and from the neighbouring charges' structures, and then in HSE06 (450 eV) from the best of those, at the k-point (¼, ¼, ¼), with Γ too for the band edges. Spin–orbit coupling and zero-point motion are left out. Charged cells have Kumagai and Oba's correction, and vertical levels that of Gake et al., both in our own code, with the film's dielectric constants from perturbation theory in r²SCAN, at Γ in one to three of its cells.", "known_error": "In our tests, mostly on vacancies, H and main-group guests in oxides and nitrides, a site's thermodynamic level in HSE06 moved by 0.05 eV in VASP at the same structures (root mean square), by 0.2 in a cell four times as large, and by 0.2 with 60% more starts, which moved a mean of six sites by 0.1. Most hardly moved, and a few by 1 eV or more. Those starts moved HSE06's vertical levels by 0.4 eV, and formation energies in both HSE06 and r²SCAN by 0.2, apart from two sites in Si₃N₄. Where we compared them, HSE06's gaps of such cells lay from about 1.5 eV under measured ones (SiO₂ and AlN) to about 1 over (Nb₂O₅), so whether a level near an edge is in a real film's gap isn't settled.", "check_against_measurements": "We found no measured level of an identified defect in an amorphous nitride. In HSE06, eleven vertical levels in amorphous oxides were 0.9 eV from measured absorption, photoemission and detrapping energies (root mean square), which misses our bar of 0.6, though an absorption also has the attraction that these leave out. The error in a change was 1.2 eV, against 2.1 for predicting none. HSE06's thermodynamic levels in two silicate glasses failed against redox potentials in melts: under 80% of pairs were in order, and changes were worse than predicting none. A melt compensates each charge and these cells don't, and the errors follow the defect's charge, by about 1 eV for each unit.", "warnings": [], "definitions": "A level is the Fermi level at which two relaxed charges are equal in energy, whatever barrier lies between them. A vertical level keeps the atoms of its first charge, and has no attraction between electron and hole. Each method's edges are its own highest filled and lowest empty levels of the same cell with nothing added. They can be tail states, and they and the film's own traps can lie on the miscoordinated atoms that a fast quench leaves. U is the level at which a charge gains an electron less that at which it loses one. It is given only at sites where every carrier is on or beside the defect, so its mean needn't be the difference of the mean levels. A carrier counts as spread if under about half of it lies in a sphere of 15 atoms' volume. So small a cell can't hold a shallow, hydrogen-like state. A state with no unpaired electron is spin-restricted. Each method has its own state of each charge, which is the lowest that it found, except that one with a spread carrier has to be 0.7 eV lower to count, and one with a carrier trapped elsewhere 0.5 eV. Charges that weren't tried can be lower, as the film itself can trap further carriers. A bond is any contact within 0.45 Å of the covalent radii's sum that no third atom bridges at over 80°. Formation energies have the Fermi level at the method's own valence edge, and exchange atoms with F₂ molecules and N₂ molecules. They leave out what the glass itself gained, where undoing the defect shows a gain. An atom's spin or share is that in its Voronoi cell.", "charges_tried": ["+2", "+1", "0", "−1"], "site": "4 of 6", "place_angstrom": [7.1, 3.12, 1.54], "bonds_of_the_N_that_was_there_in_r2scan": "Al at 1.85, Al at 1.86, Al at 1.90, Al at 1.90 Å", "the_host_cells_atoms_by_number_of_bonds_in_r2scan": {"Al": {"4": 29, "5": 16, "6": 3}, "N": {"4": 16}, "O": {"2": 1, "3": 42, "4": 5}}, "structure_before_relaxing_made_from_the_r2scan_host": {"lattice_angstrom": [[10.867, 0.032, 0.323], [0.03, 10.801, -0.168], [0.323, -0.176, 10.201]], "positions_angstrom": {"Al1": [8.42, 8.91, 3.01], "Al2": [0.63, 2.0, 0.18], "Al3": [10.52, 3.15, 3.04], "Al4": [3.74, 2.81, 6.39], "Al5": [0.48, 2.15, 5.44], "Al6": [8.41, 2.18, 0.56], "Al7": [3.02, 9.29, 7.43], "Al8": [0.79, 8.42, 1.9], "Al9": [9.64, 0.37, 3.91], "Al10": [4.62, 0.62, 4.37], "Al11": [5.89, 6.24, 8.7], "Al12": [7.12, 0.66, 9.19], "Al13": [9.98, 8.2, 4.77], "Al14": [3.56, 6.54, 3.0], "Al15": [8.2, 8.59, 8.22], "Al16": [5.69, 3.24, 8.76], "Al17": [5.46, 9.63, 2.67], "Al18": [10.38, 7.27, 10.14], "Al19": [1.35, 10.23, -0.14], "Al20": [2.68, 3.59, 2.05], "Al21": [4.5, 5.79, 6.05], "Al22": [10.77, 0.24, 8.13], "Al23": [1.92, 7.55, 5.52], "Al24": [1.2, 6.35, 7.61], "Al25": [5.73, 9.75, 7.4], "Al26": [9.29, 10.25, 0.43], "Al27": [5.04, 4.09, 3.75], "Al28": [6.62, 2.37, 5.86], "Al29": [2.7, 4.02, 9.02], "Al30": [7.94, 3.29, 3.18], "Al31": [1.66, 10.26, 5.07], "Al32": [8.18, 10.51, 6.19], "Al33": [10.55, 4.17, 10.3], "Al34": [7.48, 7.21, 5.86], "Al35": [1.64, 0.78, 2.92], "Al36": [6.42, 7.04, 2.78], "Al37": [2.02, 4.36, 4.89], "Al38": [6.06, 8.9, 0.35], "Al39": [4.64, 8.32, 5.11], "Al40": [8.88, 5.59, 8.17], "Al41": [1.63, 6.01, 0.58], "Al42": [3.98, 1.18, 9.07], "Al43": [7.18, 4.75, 0.64], "Al44": [5.55, 2.03, 1.54], "Al45": [8.78, 2.62, 7.37], "Al46": [3.51, 8.38, 0.39], "Al47": [9.34, 6.14, 2.41], "Al48": [10.34, 5.14, 5.7], "N49": [0.23, 3.69, 4.44], "N50": [5.63, 1.62, 9.89], "N51": [10.05, 7.76, 2.96], "N52": [3.91, 2.9, 8.22], "N53": [10.97, 0.22, 9.98], "N54": [10.61, 5.93, 0.98], "N55": [6.92, 8.76, 1.93], "N56": [2.43, 7.35, 1.59], "N57": [1.17, 5.76, 5.88], "N58": [7.54, 6.77, 7.94], "N59": [4.01, 4.24, 5.27], "N60": [8.91, 9.77, 4.66], "N61": [9.94, 2.92, 1.15], "N62": [0.44, 0.64, 4.34], "N63": [1.34, 2.36, 2.03], "O64": [7.81, 0.49, 0.48], "O65": [2.09, 2.67, 5.9], "O66": [2.11, 5.72, 8.95], "O67": [8.9, 4.61, 9.66], "O68": [4.2, 10.71, 7.72], "O69": [7.63, 6.11, 1.67], "O70": [6.78, 3.27, 7.34], "O71": [4.57, 9.62, 1.08], "O72": [3.02, 9.17, 5.45], "O73": [9.3, 10.03, 7.61], "O74": [10.4, 6.51, 8.54], "O75": [9.11, 2.01, 3.49], "O76": [2.49, 4.97, 3.18], "O77": [5.52, 0.72, 2.81], "O78": [7.65, 7.43, 4.01], "O79": [5.82, 6.76, 5.47], "O80": [5.45, 9.88, 4.54], "O81": [2.95, 9.04, 9.32], "O82": [6.18, 4.7, 9.68], "O83": [9.08, 8.48, 9.84], "O84": [1.08, 3.29, 9.18], "O85": [6.74, 9.51, 9.01], "O86": [9.31, 4.34, 6.97], "O87": [0.32, 8.61, 0.16], "O88": [7.3, 8.9, 6.58], "O89": [1.45, 10.5, 6.86], "O90": [1.86, 7.89, 7.26], "O91": [5.19, 5.62, 2.85], "O92": [9.16, 4.6, 3.26], "O93": [9.42, 10.27, 2.18], "O94": [5.35, 7.35, 9.99], "O95": [3.42, 6.83, 4.88], "O96": [2.98, 11.21, 3.88], "O97": [8.21, 1.59, 5.94], "O98": [1.47, 10.12, 1.73], "O99": [6.74, 0.4, 7.42], "O100": [2.67, 4.52, 0.56], "O101": [4.75, 7.98, 3.2], "O102": [4.67, 8.42, 7.0], "O103": [4.6, 5.6, 7.75], "O104": [4.98, 1.72, 5.66], "O105": [6.62, 3.4, 4.35], "O106": [4.33, 3.03, 2.46], "O107": [2.53, 0.9, 10.01], "O108": [0.8, 8.6, 4.63], "O109": [8.37, 2.02, 8.99], "O110": [9.38, 6.77, 5.74], "O111": [10.42, 1.8, 7.26], "F112": [7.1, 3.12, 1.54]}}, "gap_in_hse06_ev": 4.61, "gap_in_r2scan_ev": 3.72, "levels": [{"charges": "+2/+1", "above_valence_edge_in_hse06_ev": 3.62, "below_conduction_edge_in_hse06_ev": 0.99, "above_valence_edge_in_r2scan_ev": 2.94, "notes_on_hse06": ["Here a carrier lies mainly on the film's atoms beyond the defect's first neighbours at charge +1, in a trap that the film has anyway or that the defect made."]}, {"charges": "+1/0", "above_valence_edge_in_hse06_ev": 3.0, "below_conduction_edge_in_hse06_ev": 1.61, "above_valence_edge_in_r2scan_ev": 2.41, "notes_on_hse06": ["Here a carrier lies mainly on the film's atoms beyond the defect's first neighbours at charge +1, in a trap that the film has anyway or that the defect made."]}, {"charges": "0/−1", "above_valence_edge_in_hse06_ev": 4.57, "below_conduction_edge_in_hse06_ev": 0.03, "above_valence_edge_in_r2scan_ev": 4.19, "notes_on_hse06": ["Here a carrier lies mainly on the film's atoms beyond the defect's first neighbours at charge −1, in a trap that the film has anyway or that the defect made."]}, {"charges": "+2/0", "above_valence_edge_in_hse06_ev": 3.31, "below_conduction_edge_in_hse06_ev": 1.3, "above_valence_edge_in_r2scan_ev": 2.67}], "states_in_hse06": [{"charge": "+2", "unpaired_electrons": 0, "lowest_of_the_charges_tried_at_fermi_levels": "below 3.31 eV", "formation_energy_in_hse06_ev": -5.9, "formation_energy_in_r2scan_ev": -4.52, "correction_included_in_hse06_ev": 0.64, "bonds_of_the_added_F": "Al at 1.81, Al at 1.92 Å", "other_minima": [{"uncorrected_energy_over_this_in_hse06_ev": 0.23, "unpaired_electrons": 0}], "unpaired_electrons_tried_in_either_method": [0], "starts": {"HSE06": 2, "r²SCAN": 10}, "largest_force_ev_per_angstrom": 0.028, "relaxed_positions_of_atoms_that_moved_over_0.15_angstrom": {"Al2": [0.78, 2.13, 0.2], "Al6": [9.06, 1.72, 0.21], "Al26": [9.33, 10.02, 0.45], "Al28": [6.51, 2.29, 6.02], "Al30": [8.26, 3.15, 4.17], "Al32": [8.24, 10.3, 6.21], "N53": [10.85, 0.33, 9.98], "O75": [9.21, 1.92, 3.39], "O83": [8.98, 8.35, 9.86], "O87": [0.13, 8.73, 0.16], "O92": [9.08, 4.56, 3.45], "O97": [8.25, 2.14, 5.72], "O99": [6.89, 0.47, 7.22], "F112": [6.89, 3.22, 1.47]}}, {"charge": "+1", "unpaired_electrons": 1, "carriers": "some trapped elsewhere in the film", "formation_energy_in_hse06_ev": -2.28, "formation_energy_in_r2scan_ev": -1.59, "correction_included_in_hse06_ev": 0.2, "bonds_of_the_added_F": "Al at 1.77, Al at 1.81 Å", "atoms_with_most_spin": [{"atom": "Al43", "spin": 0.43, "from_the_added_atom_angstrom": 3.0, "bonds": "O at 1.75, O at 1.76, O at 1.79 Å"}, {"atom": "Al30", "spin": 0.16, "from_the_added_atom_angstrom": 1.8, "bonds": "O at 1.76, O at 1.80, O at 1.80, F at 1.81 Å"}, {"atom": "F112", "spin": 0.12}], "other_minima": [{"uncorrected_energy_over_this_in_hse06_ev": 0.72, "unpaired_electrons": 1, "carriers": "some spread over the cell"}, {"uncorrected_energy_over_this_in_hse06_ev": 0.76, "unpaired_electrons": 1}], "unpaired_electrons_tried_in_either_method": [1], "starts": {"HSE06": 3, "r²SCAN": 22}, "largest_force_ev_per_angstrom": 0.015, "relaxed_positions_of_atoms_that_moved_over_0.15_angstrom": {"Al2": [0.75, 2.11, 0.24], "Al6": [9.02, 1.71, 0.19], "Al10": [4.56, 0.53, 4.48], "Al26": [9.36, 10.02, 0.47], "Al30": [8.0, 3.28, 3.04], "Al43": [7.29, 4.87, 0.58], "Al44": [5.36, 1.79, 1.57], "N53": [10.87, 0.35, 10.0], "O64": [7.92, 0.33, 0.36], "O77": [5.28, 0.61, 2.85], "O87": [0.13, 8.76, 0.17], "F112": [7.04, 2.23, 1.91]}}, {"charge": "0", "unpaired_electrons": 0, "carriers": "on or beside the defect", "lowest_of_the_charges_tried_at_fermi_levels": "above 3.31 eV and below 4.57 eV", "formation_energy_in_hse06_ev": 0.72, "formation_energy_in_r2scan_ev": 0.83, "bonds_of_the_added_F": "Al at 1.79, Al at 1.94, Al at 2.18 Å", "shortest_new_or_shortened_unbridged_contacts_between_the_films_cations": ["Al30–Al43 at 2.79 Å", "Al6–Al43 at 2.82 Å"], "other_minima": [{"uncorrected_energy_over_this_in_hse06_ev": -0.25, "unpaired_electrons": 0, "carriers": "some trapped elsewhere in the film"}], "unpaired_electrons_tried_in_either_method": [0, 2], "starts": {"HSE06": 3, "r²SCAN": 25}, "largest_force_ev_per_angstrom": 0.021, "relaxed_positions_of_atoms_that_moved_over_0.15_angstrom": {"Al10": [4.5, 0.5, 4.5], "Al30": [7.95, 3.34, 2.96], "Al44": [5.31, 1.76, 1.58], "O64": [7.92, 0.46, 0.33], "O77": [5.1, 0.56, 2.84], "O96": [2.85, 11.21, 4.02], "F112": [7.02, 1.86, 2.12]}}, {"charge": "−1", "unpaired_electrons": 1, "carriers": "some trapped elsewhere in the film", "lowest_of_the_charges_tried_at_fermi_levels": "above 4.57 eV", "formation_energy_in_hse06_ev": 5.29, "formation_energy_in_r2scan_ev": 5.02, "correction_included_in_hse06_ev": 0.26, "bonds_of_the_added_F": "Al at 1.76, Al at 1.86 Å", "shortest_new_or_shortened_unbridged_contacts_between_the_films_cations": ["Al30–Al43 at 2.66 Å"], "atoms_with_most_spin": [{"atom": "Al24", "spin": 0.24, "from_the_added_atom_angstrom": 7.9, "bonds": "O at 1.74, O at 1.81, O at 1.81, N at 1.91 Å"}, {"atom": "Al29", "spin": 0.22, "from_the_added_atom_angstrom": 6.3, "bonds": "O at 1.83, O at 1.86, N at 1.88, O at 1.89 Å"}], "trapped_pairs": [{"what": "a pair of electrons", "mainly_on": [{"atom": "Al43", "share": 0.31, "from_the_added_atom_angstrom": 3.2, "bonds": "O at 1.81, O at 1.82, O at 1.87, Al at 2.66 Å"}, {"atom": "Al30", "share": 0.23, "from_the_added_atom_angstrom": 1.9, "bonds": "O at 1.82, F at 1.86, O at 1.89, O at 2.15, Al at 2.66 Å"}]}], "other_minima": [{"uncorrected_energy_over_this_in_hse06_ev": 0.42, "unpaired_electrons": 1}], "unpaired_electrons_tried_in_either_method": [1], "starts": {"HSE06": 2, "r²SCAN": 32}, "largest_force_ev_per_angstrom": 0.026, "relaxed_positions_of_atoms_that_moved_over_0.15_angstrom": {"Al2": [0.8, 2.16, 0.23], "Al3": [10.65, 3.17, 3.16], "Al5": [0.64, 2.1, 5.51], "Al6": [9.06, 1.72, 0.21], "Al10": [4.53, 0.54, 4.49], "Al18": [10.46, 7.21, 10.02], "Al24": [1.29, 6.15, 7.45], "Al26": [9.37, 10.0, 0.47], "Al29": [2.77, 4.18, 8.83], "Al30": [7.98, 3.35, 2.89], "Al37": [2.02, 4.67, 4.75], "Al43": [7.36, 4.76, 0.72], "Al44": [5.43, 1.82, 1.59], "Al48": [10.24, 5.13, 5.4], "N49": [0.49, 3.62, 4.53], "N53": [10.88, 0.36, 10.0], "N57": [0.98, 5.98, 5.57], "O64": [7.96, 0.32, 0.31], "O65": [2.27, 1.87, 6.05], "O66": [2.13, 5.89, 9.03], "O69": [7.75, 6.26, 1.66], "O74": [10.5, 6.43, 8.43], "O75": [9.2, 2.17, 3.55], "O76": [2.52, 5.07, 3.03], "O77": [5.19, 0.6, 2.84], "O83": [9.08, 8.34, 9.78], "O86": [9.3, 4.33, 6.81], "O87": [0.13, 8.77, 0.16], "O89": [1.37, 10.32, 6.96], "O90": [1.98, 7.74, 7.21], "O92": [9.45, 4.79, 3.52], "O96": [2.93, 11.06, 3.83], "F112": [7.1, 1.91, 2.11]}}]}